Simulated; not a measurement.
{"material": "amorphous SiO₂/largely crystalline HfO₂ with an oxide layer of 50% Mg and 50% U", "family": "dipole layers between amorphous silica and largely crystalline hafnia", "design": {"dopant": "U", "codopant": "Mg", "share": 50}, "added_cations_1e14_per_cm2": {"Mg": 3.63, "U": 3.63}, "method": "Learned potentials made this structure. NEP89 quenched the two films, and PET-MAD relaxed them, and then, with every mass set to 25 u, melted the middle of the stack at 5000 K, held it at 3200 K for 4.5 ps, cooled it to 1400 K in 9 ps and then to 100 K, and relaxed it. r²SCAN at 500 eV (PAW, Γ point, dipole correction) then relaxed it for up to 12 steps, towards 0.12 eV/Å. Atoms tagged 0 stayed where the potentials put them, and those tagged 2 moved as one body. The undoped stacks' and crystalline oxides' values were calculated beforehand in the DFT code, with the same PAW files. A threshold shift is the vacuum step of a blank, which is the same stack with a layer of HfO₂, less this stack's.", "check_against_measurements": "This method missed its check: for six elements, differences between mean shifts were 0.32 V off, where 0.25 was allowed and predicting no change gives 0.44. That supports a large change's direction, and not its size. The other quantities are unchecked. No measured shift was compared for U.", "limits": "There is no silicon channel, gate metal or fixed charge, and the layer was put at the interface by hand. The potentials have no explicit long-range electrostatics. PET-MAD's energies favour large dipoles more than r²SCAN's do, so it probably exaggerates differences between layers. The slab's free faces can set its gap. The melt's height is fixed by an assumed volume for each oxide, which the added thickness mostly repeats.", "note": "This is one small glass. Its step scatters from glass to glass by 0.6 to 1.2 V, depending on the layer, so only the mean of many is a prediction. A state's shares are as the DFT code divides it among the atoms, and another division would give other shares.", "zero_of_the_shifts": "The blank only adds HfO₂ to HfO₂, which should shift nothing, yet its vacuum step lies 0.26 ± 0.05 V from that of the stack with no layer, for an unknown cause. So the zero of these shifts is unsure by about that much, and those from the blank were mostly more negative than the measured ones.", "threshold_shift_of_all_cells_V": {"mean": -0.366, "standard_error": 0.068, "cells": 126, "mean_from_the_stack_with_no_layer": -0.092}, "r2SCAN": {"vacuum_step_hafnia_less_silica_eV": -1.278, "slab_gap_eV": 1.69, "highest_filled_state_shares": {"Si": 0.0, "O": 0.95, "Hf": 0.05, "U": 0.0, "Mg": 0.0}, "lowest_empty_state_shares": {"Si": 0.0, "O": 0.08, "Hf": 0.0, "U": 0.92, "Mg": 0.0}, "threshold_shift_V": -0.323, "largest_force_left_eV_per_angstrom": 0.051, "dopants": {"Mg": {"effective_coordination_number": 4.41, "oxygen_bond_angstrom": 2.024, "share_of_its_oxygens_on_Si": 0.2, "share_of_its_oxygens_on_Hf": 0.73}, "U": {"effective_coordination_number": 4.01, "oxygen_bond_angstrom": 1.97, "share_of_its_oxygens_on_Si": 0.26, "share_of_its_oxygens_on_Hf": 0.58}}, "Si_O_Si_bridges": 42, "oxygens_on_one_Si": 12, "O_O_bonds": 0}, "structure_from_the_learned_potentials": {"cell_angstrom": [10.5, 10.5, 29.0], "elements": "Si Si Si Si O Si O O O O O O O O Si O Si O O O O Si Si O Si O Si Si O Si O Si O O Si O O Si Si O Si O O O Si O Si O O O O O O O O Si O O O Si O O O O O O Si O O O Si O O O O Hf Hf Hf O O Hf O Hf O Hf O O Hf O O Hf Hf O O Hf Hf O O Hf Hf O O O O Hf O O Hf O Hf O O Hf O O O O O O O Hf O O O O Hf Hf O O O O O Hf Hf O O O O O O O O Hf Hf O O O O U O O Mg O O O O O U Mg O Mg O O O U O U Mg", "tags": "101101010100101010011001100100000010100100011100110111110010110101011110122222222111122111122121111111221112212121212212111211212211122212122222111111111111111111111111", "positions_angstrom": [[3.1, 9.846, 11.522], [0.029, 0.477, 6.078], [4.769, 0.273, 13.849], [1.375, 1.057, 9.777], [0.359, 4.674, 5.438], [0.624, 3.796, 10.943], [9.82, 3.483, 7.461], [7.587, 1.323, 11.28], [0.684, 6.24, 7.648], [4.491, 7.088, 15.975], [0.181, 1.954, 5.426], [3.672, 9.9, 7.73], [0.771, 4.651, 9.574], [10.15, 7.222, 5.45], [4.862, 3.849, 9.323], [7.643, 7.976, 5.527], [10.4, 5.919, 9.026], [6.54, 6.491, 7.326], [8.519, 3.264, 5.158], [5.583, 10.425, 9.56], [8.625, 6.936, 15.651], [5.299, 6.483, 8.337], [2.772, 0.63, 7.128], [2.347, 5.071, 18.256], [7.283, 2.87, 10.792], [7.267, 3.893, 7.38], [9.726, 9.904, 8.599], [3.244, 4.67, 11.693], [4.418, 3.445, 7.829], [9.18, 8.419, 5.954], [9.658, 9.838, 5.278], [4.358, 3.107, 6.259], [4.987, 6.878, 5.247], [2.139, 1.494, 8.356], [5.038, 8.615, 15.875], [1.559, 10.446, 6.286], [2.403, 8.769, 12.506], [0.732, 6.16, 6.018], [6.57, 6.749, 5.737], [5.261, 7.993, 8.825], [3.713, 6.039, 5.91], [9.44, 8.628, 7.573], [3.912, 6.239, 7.514], [5.894, 2.809, 9.98], [4.485, 9.37, 9.022], [2.913, 6.271, 11.473], [8.556, 4.02, 8.335], [9.779, 0.637, 7.522], [6.065, 1.147, 13.761], [8.688, 6.751, 12.639], [2.232, 6.563, 5.517], [0.463, 2.261, 10.406], [5.551, 5.33, 9.418], [10.284, 6.907, 10.332], [8.423, 3.217, 9.706], [10.017, 6.316, 11.858], [7.074, 5.351, 5.087], [8.817, 5.601, 8.658], [9.958, 4.657, 11.74], [9.993, 3.36, 5.849], [1.849, 3.893, 12.011], [2.306, 0.672, 11.055], [3.708, 4.437, 5.562], [0.593, 10.154, 9.442], [3.584, 1.677, 6.17], [2.97, 6.611, 14.042], [7.146, 3.866, 5.755], [3.591, 3.953, 10.283], [3.412, 9.036, 10.177], [8.53, 9.837, 9.686], [2.281, 7.158, 12.687], [5.812, 2.971, 5.525], [3.151, 2.273, 17.714], [0.68, 6.574, 23.86], [7.684, 6.574, 23.853], [4.184, 10.455, 22.383], [5.933, 2.619, 23.483], [7.683, 10.457, 22.384], [5.933, 4.09, 22.09], [9.435, 6.618, 21.898], [9.432, 2.619, 23.49], [7.818, 2.834, 19.883], [4.252, 3.873, 18.366], [0.646, 5.347, 20.336], [4.388, 9.502, 18.69], [5.934, 6.618, 21.897], [9.434, 4.09, 22.099], [2.353, 1.469, 19.727], [4.173, 5.341, 20.237], [5.891, 5.382, 18.192], [7.651, 4.165, 18.457], [7.684, 5.205, 22.38], [7.679, 3.767, 23.91], [0.774, 2.662, 19.284], [0.683, 5.207, 22.386], [6.112, 1.615, 19.761], [0.921, 2.312, 16.427], [7.644, 5.695, 20.13], [2.496, 0.81, 16.411], [2.317, 6.418, 19.831], [4.45, 10.401, 12.254], [4.194, 0.162, 20.274], [2.43, 1.37, 21.9], [2.432, 9.343, 22.099], [5.005, 5.444, 14.518], [1.543, 7.7, 16.766], [6.206, 8.459, 19.178], [0.681, 10.457, 22.386], [5.935, 1.367, 21.9], [5.758, 6.625, 19.74], [2.429, 6.621, 21.902], [6.464, 8.271, 11.252], [4.183, 5.206, 22.382], [7.642, 0.193, 20.145], [4.185, 6.572, 23.856], [0.777, 10.37, 15.941], [9.432, 9.341, 22.094], [4.184, 3.764, 23.908], [4.19, 2.69, 19.965], [5.934, 9.339, 22.093], [7.664, 9.613, 18.149], [8.995, 8.291, 18.788], [5.924, 0.31, 18.202], [0.682, 1.324, 23.861], [9.009, 3.037, 17.308], [9.611, 6.664, 19.76], [2.433, 2.619, 23.486], [0.72, 0.241, 20.322], [7.682, 9.016, 23.911], [0.68, 9.017, 23.911], [6.021, 2.921, 18.085], [3.832, 7.626, 19.154], [0.386, 3.878, 17.721], [2.432, 7.869, 23.487], [4.184, 9.014, 23.91], [0.683, 3.767, 23.913], [3.725, 4.655, 16.015], [7.683, 1.324, 23.86], [0.89, 7.761, 19.568], [4.182, 1.322, 23.855], [2.433, 4.092, 22.097], [9.432, 1.37, 21.904], [5.933, 7.868, 23.483], [9.432, 7.868, 23.484], [5.176, 9.258, 14.402], [7.311, 3.694, 12.14], [9.462, 5.29, 18.293], [8.427, 9.95, 16.068], [9.651, 1.145, 16.161], [6.507, 8.581, 16.536], [4.368, 4.561, 12.834], [0.455, 9.493, 18.776], [9.487, 0.399, 18.156], [3.503, 0.846, 14.68], [6.574, 4.321, 14.643], [8.93, 1.958, 14.584], [7.953, 9.495, 13.23], [7.972, 8.179, 14.559], [7.466, 5.342, 13.091], [0.701, 6.851, 12.822], [9.49, 1.479, 19.927], [6.372, 6.834, 13.936], [0.822, 5.019, 16.064], [3.98, 9.569, 16.673], [6.95, 9.979, 11.135], [2.357, 10.398, 18.352], [2.413, 6.198, 16.203], [7.17, 2.632, 13.883]]}, "structure_after_r2SCAN": {"cell_angstrom": [10.5, 10.5, 29.0], "elements": "Si Si Si Si O Si O O O O O O O O Si O Si O O O O Si Si O Si O Si Si O Si O Si O O Si O O Si Si O Si O O O Si O Si O O O O O O O O Si O O O Si O O O O O O Si O O O Si O O O O Hf Hf Hf O O Hf O Hf O Hf O O Hf O O Hf Hf O O Hf Hf O O Hf Hf O O O O Hf O O Hf O Hf O O Hf O O O O O O O Hf O O O O Hf Hf O O O O O Hf Hf O O O O O O O O Hf Hf O O O O U O O Mg O O O O O U Mg O Mg O O O U O U Mg", "tags": "101101010100101010011001100100000010100100011100110111110010110101011110122222222111122111122121111111221112212121212212111211212211122212122222111111111111111111111111", "positions_angstrom": [[3.11, 9.82, 11.505], [0.029, 0.477, 6.078], [4.754, 0.192, 13.826], [1.378, 1.056, 9.777], [0.359, 4.674, 5.438], [0.625, 3.796, 10.941], [9.82, 3.483, 7.461], [7.557, 1.292, 11.267], [0.684, 6.24, 7.648], [4.462, 6.946, 15.897], [0.181, 1.954, 5.426], [3.672, 9.9, 7.73], [0.772, 4.657, 9.576], [10.15, 7.222, 5.45], [4.854, 3.85, 9.318], [7.643, 7.976, 5.527], [10.401, 5.917, 9.016], [6.54, 6.491, 7.326], [8.519, 3.264, 5.158], [5.573, 10.419, 9.57], [8.579, 6.866, 15.562], [5.299, 6.483, 8.337], [2.772, 0.63, 7.128], [2.274, 4.879, 18.171], [7.277, 2.841, 10.777], [7.267, 3.893, 7.38], [9.726, 9.904, 8.599], [3.245, 4.652, 11.666], [4.418, 3.445, 7.829], [9.18, 8.419, 5.954], [9.658, 9.838, 5.278], [4.358, 3.107, 6.259], [4.987, 6.878, 5.247], [2.139, 1.494, 8.356], [4.982, 8.478, 15.788], [1.559, 10.446, 6.286], [2.442, 8.742, 12.51], [0.732, 6.16, 6.018], [6.57, 6.749, 5.737], [5.27, 7.999, 8.802], [3.713, 6.039, 5.91], [9.44, 8.628, 7.573], [3.912, 6.239, 7.514], [5.883, 2.809, 9.98], [4.479, 9.359, 9.013], [2.927, 6.254, 11.438], [8.556, 4.02, 8.335], [9.779, 0.637, 7.522], [6.027, 1.095, 13.826], [8.676, 6.746, 12.601], [2.232, 6.563, 5.517], [0.472, 2.26, 10.411], [5.539, 5.332, 9.424], [10.274, 6.923, 10.306], [8.42, 3.202, 9.7], [10.012, 6.323, 11.823], [7.074, 5.351, 5.087], [8.817, 5.601, 8.658], [9.954, 4.664, 11.727], [9.993, 3.36, 5.849], [1.842, 3.9, 12.015], [2.31, 0.648, 11.05], [3.708, 4.437, 5.562], [0.582, 10.156, 9.453], [3.584, 1.677, 6.17], [2.923, 6.502, 14.0], [7.146, 3.866, 5.755], [3.564, 3.931, 10.253], [3.408, 9.01, 10.161], [8.516, 9.836, 9.673], [2.284, 7.127, 12.657], [5.812, 2.971, 5.525], [3.091, 2.081, 17.65], [0.6, 6.355, 23.783], [7.604, 6.354, 23.776], [4.103, 10.236, 22.305], [5.852, 2.4, 23.406], [7.603, 10.238, 22.307], [5.852, 3.871, 22.013], [9.355, 6.399, 21.82], [9.352, 2.4, 23.412], [7.745, 2.628, 19.814], [4.182, 3.668, 18.323], [0.568, 5.139, 20.239], [4.308, 9.293, 18.609], [5.854, 6.398, 21.82], [9.353, 3.871, 22.022], [2.276, 1.252, 19.662], [4.093, 5.134, 20.153], [5.817, 5.186, 18.112], [7.574, 3.965, 18.396], [7.603, 4.986, 22.303], [7.599, 3.548, 23.833], [0.715, 2.466, 19.225], [0.603, 4.988, 22.308], [6.034, 1.412, 19.694], [0.854, 2.131, 16.405], [7.564, 5.484, 20.05], [2.444, 0.628, 16.342], [2.238, 6.224, 19.764], [4.482, 10.366, 12.209], [4.098, -0.064, 20.194], [2.349, 1.151, 21.823], [2.352, 9.124, 22.022], [5.024, 5.335, 14.478], [1.477, 7.51, 16.615], [6.12, 8.255, 19.107], [0.601, 10.238, 22.309], [5.854, 1.148, 21.823], [5.676, 6.417, 19.659], [2.349, 6.402, 21.825], [6.436, 8.251, 11.175], [4.103, 4.986, 22.304], [7.575, -0.019, 20.051], [4.104, 6.353, 23.779], [0.719, 10.22, 15.83], [9.352, 9.122, 22.017], [4.103, 3.545, 23.831], [4.117, 2.482, 19.914], [5.853, 9.12, 22.016], [7.585, 9.42, 18.105], [8.911, 8.087, 18.714], [5.838, 0.115, 18.139], [0.602, 1.105, 23.784], [8.945, 2.843, 17.25], [9.529, 6.463, 19.691], [2.352, 2.4, 23.409], [0.647, 0.026, 20.24], [7.601, 8.796, 23.833], [0.599, 8.798, 23.834], [5.942, 2.721, 18.036], [3.751, 7.405, 19.03], [0.336, 3.73, 17.689], [2.351, 7.65, 23.41], [4.103, 8.795, 23.833], [0.603, 3.548, 23.836], [3.71, 4.504, 15.929], [7.603, 1.105, 23.782], [0.811, 7.552, 19.47], [4.102, 1.103, 23.778], [2.353, 3.872, 22.02], [9.352, 1.151, 21.826], [5.853, 7.648, 23.406], [9.352, 7.649, 23.406], [5.144, 9.154, 14.33], [7.332, 3.639, 12.139], [9.379, 5.101, 18.219], [8.341, 9.812, 15.966], [9.604, 0.994, 16.104], [6.444, 8.432, 16.467], [4.398, 4.504, 12.774], [0.384, 9.291, 18.696], [9.423, 0.213, 18.077], [3.445, 0.718, 14.614], [6.616, 4.254, 14.647], [8.901, 1.791, 14.516], [7.887, 9.457, 13.153], [7.921, 8.129, 14.492], [7.531, 5.274, 13.104], [0.696, 6.866, 12.766], [9.429, 1.286, 19.857], [6.355, 6.761, 13.872], [0.778, 4.832, 16.005], [3.912, 9.411, 16.586], [6.942, 9.945, 11.108], [2.275, 10.199, 18.263], [2.377, 6.007, 16.131], [7.17, 2.553, 13.862]]}, "run_times": ["melt and quench of 2 cells with the learned potential PET-MAD, 64 runs (168 atoms): 2,465 to 4,937 s each on 4 vCPUs (AMD EPYC, Intel Xeon).", "r²SCAN relaxation, 128 runs (168 atoms): 427 to 2,432 s each on 16 vCPUs (AMD EPYC, Intel Xeon).", "HSE06 single point, 4 runs (168 atoms): 837 to 1,033 s each on 16 vCPUs (AMD EPYC)."]}